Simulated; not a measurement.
{"title": "A matched pair for the selective deposition of Ru: Ru(C₆H₆)(chd), with SiMe₂(NMe₂)₂ as the inhibitor, on Ru(0001) and on SiO₂", "precursor": "Ru(C₆H₆)(chd) [(benzene)(1,3-cyclohexadiene)ruthenium]", "inhibitor": "SiMe₂(NMe₂)₂ [bis(dimethylamino)dimethylsilane]", "co-reactant": "H₂ [hydrogen]", "series": ["Selective deposition: each precursor, after SiMe₂(NMe₂)₂ [bis(dimethylamino)dimethylsilane], on two surfaces. The first is bare Ru(0001), and the second is amorphous SiO₂ with 4.1 OH per nm²", "Selective deposition: Ru(C₆H₆)(chd) [(benzene)(1,3-cyclohexadiene)ruthenium], after each inhibitor, on two surfaces. The first is bare Ru(0001), and the second is amorphous SiO₂ with 4.1 OH per nm²"], "method": "Plane-wave PAW DFT, on periodic slabs. Learned potentials quenched any glass and proposed the poses and paths, and r²SCAN+rVV10 refined the lowest, so it gives the structures, bond lengths and charges. The other functionals' energies are single points on those structures, with hybrids only where the slab has a gap. A lower pose or path may exist, and only a few sorts of first reaction were searched. On a layer those were up to three sorts at what is left of the surface, and one attack on the inhibitor.", "known_errors": "Such calculations failed our test of whether they predict a measured selectivity. A kinetic rule, which we fixed beforehand, turned their energies into a call of growth on one surface, on the other, or with no selectivity. It was right for 22 of 50 published cases (44%), where always saying “no selectivity” is right for 25. Of the 25 selective cases it got 6 and had 3 backwards, and it called 9 of the other 25 selective. Where all the functionals agreed it was right for 19 of 38. On 24 further cases it got 11, as does that same guess. This tests the slabs, the energies and that rule together, and says nothing of any one energy's accuracy. The simpler comparisons of rates that are given here weren't tested themselves, and neither they nor the methods' agreement should be read as a forecast of whether or where a film grows. Each surface is one small, ideal patch, which is taken to stay as it is. A rate is that of the most reactive site that was found, however scarce, so a face with few such sites can seem as reactive as one with many. Steps, grain boundaries, dirt, later reactions, the precursor's decomposition in the gas and the growth of nuclei are left out, so a ratio of first steps' rates isn't a film's selectivity. This method's transition states missed our check against measurements: r²SCAN+rVV10 put 18 of 19, mostly of small molecules on silicon and metals, lower against the gas than experiments do, and was off by 0.38 eV on average (76% of their mean size, or 3.7 decades in a rate at 250 °C), and rev-vdW-DF2 by 0.30 eV (59%). A second check judged r²SCAN+rVV10's mean errors by pass marks that we fixed beforehand. Its measurements are mostly of small molecules, and its desorptions mostly of weakly bound ones, near 200 K. The 55 free-energy barriers to desorption from metals were 22% off, mostly too high, which passes, but is no better than guessing one value for all (rev-vdW-DF2 was 30% off, mostly too low, and misses). Without Au and Ag r²SCAN+rVV10's error is 32%, which would miss. The 31 on bare oxides and graphite were 18% off, which passes (rev-vdW-DF2 was 29% off, and misses). The 20 prefactors of desorption were 1.5 decades off, mostly too high, which only just passes, but is no better than guessing one value for all. The 16 free-energy barriers to a first reaction on metals were 26% off, mostly too low, which misses (rev-vdW-DF2 was 26% off, mostly too low, and misses). The 14 free-energy barriers to a layer's decomposition on metals were 51% off, mostly too high, which misses, and is no better than guessing one value for all (rev-vdW-DF2 was 50% off, and misses). The worst was four times too high, in a perfect layer that left its fragments no free site, and 3 more layers gave no value. The 10 chances that a precursor reacts at a collision were 4.2 decades off, too high in 8, which misses, and is no better than guessing one value for all (rev-vdW-DF2 was 4.0 decades off, too high in 8, and misses). About half of those references are our estimates from the dose that saturates a face, whereas the calculation is for its best site. The 12 chances that H₂ or CH₄ reacts at a collision with a metal were 1.6 decades off, too high in 12, which passes (rev-vdW-DF2 was 1.0 decades off, too high in 10, and passes). The 43 full layers' densities were 27% off, which misses. On metals the outcome was right for 42 of 43 molecules that react on heating, and 18 of 27 that leave whole, which misses. Another 5 of its slowest cases hadn't ended. No rate was checked for a precursor of Mo, Ru or Hf, on a native oxide, or for any precursor on a layer. The SiO₂ slab isn't in its lowest form. The values here count from the slab as it was prepared, unless they say otherwise.", "definitions": "Energies are electronic ones, in eV, with no zero-point term. A binding energy, a top and a reaction energy count from the surface and the molecule apart, and are negative where they lie lower. A reaction's top is its highest saddle, or what stands in for one, and its products may lie higher still. Its barrier is that top above the whole molecule's bound state, as it's given. No barrier was searched between that state and the gas or a path's start, so the desorption barrier is taken as the binding's size. A reaction's values are those of the site where its path was followed, and its product may lie lower at another. A table of the fastest reaction's rates takes each method's own fastest at each temperature. But on a layer each reaction's way in from the gas was followed too, and gives the top where it's the harder step. A layer's loss counts from the intact layer, with any co-reactant apart. It's that of one of the better-held molecules, so a weaker one may go sooner, and the last ones later. A method that has no value for it is given r²SCAN+rVV10's in the fates. Those and the uptakes are a freshly dosed layer's, before any co-reactant. A star marks what is bound to the surface, and ·H a molecule or ligand that has taken up a hydrogen.", "rates": {"about": "Rates are by transition-state theory, from each named method's energies on r²SCAN+rVV10's structures, with a value for each temperature. The spread is the range of the methods' logarithms. rev-vdW-DF2 and optB88-vdW are close kin, so their agreement shows little. Gases are ideal, with their translation, rigid rotation, symmetry number and spin. Calculated vibrations are r²SCAN+rVV10's harmonic ones, of the whole molecule and of the surface's light atoms that it engages. A small imaginary one counts as real, and any under 50 cm⁻¹ is raised to that. Estimated vibrations come from a rule of ours, which turns a gas's rigid motions into soft vibrations and is fitted to calculated ones, so their prefactors are only typical ones. On 919 calculated states, most of them outside that fit, it misses the free energy's thermal part by 12% on average (about 13-fold in a rate at 280 °C), and by far more with bulky ligands, so it's shifted to match a like calculated state where there is one. For a bulky precursor that is bonded or reacting on an insulator's layer, that shift instead comes from fits of ours to how tightly its structure is held, made on about 4,000 calculated states. With each face left out in turn, they miss those states' thermal part by 5% on average (about threefold in a rate at 250 °C). They're less sure in the most crowded states, and at a top that is no saddle. On a conductor's layer the same fits are used, and are less sure, since they were made on insulators. They're corrected there by half of their mean miss on the clean face, for that precursor or else for others. Every site is taken to cover 0.2 nm², to match the calculated one, to ignore its neighbours and to trap each molecule that strikes it while it's empty. Desorption follows from that by detailed balance. “At once” marks a constant over kT/h, about 10¹³ s⁻¹, where this theory fails and no spread is given. A reaction's rate is how fast an unreacted site is converted for good, if that were its only reaction. A product can fall back until its by-product leaves, or until a further step uses it up, which is assumed to take a second. Only the time that a site spends unreacted is counted, so a rate can exceed that step's. A layer's group that leaves as a molecule counts as lost only once it's in the gas. An H atom that splits off an arriving molecule on a metal is assumed not to return. The rate includes the wait for a molecule, so it can't exceed the collisions, and methods that all reach that limit may still differ on the barrier. Tunnelling, other conformers and a weakly bound molecule's free gliding are left out, so the spread isn't the whole error. These are single steps on an ideal face, and not rates of growth.", "celsius": [150, 250, 350], "pressures_Pa": {"precursor": 10, "inhibitor": 100, "co-reactant": 100}}, "surfaces": {"Ru(0001)": {"is": "bare Ru(0001)", "work_function_eV": {"r²SCAN+rVV10": 5.15}}, "SiO₂": {"is": "amorphous SiO₂ with 4.1 OH per nm²", "note": "This is one patch of 1.5 nm² of one glass, whose sites differ from each other and from other patches'. It has strained small rings, and hollows about 5 Å deep.", "slab's_band_edges_from_the_vacuum_eV": {"r²SCAN+rVV10": {"highest_filled": -8.15, "lowest_empty": -1.93}, "HSE06-D3(BJ)": {"highest_filled": -9.09, "lowest_empty": -1.75}}}}, "precursor_on_the_clean_surfaces": {"Ru(0001)": {"cell": "1.01 nm², 64 atoms before the gas, 3×3 k-points and 510 eV", "doubts": ["Some of these results are doubtful; see the notes after them."], "whole_molecule": {"held_by": "3 bonds between its Ru and the face's Ru and 8 bonds between its C and the face's Ru", "shortest_distances_Å": {"its Ru to the face's Ru": 2.24, "its C to the face's Ru": 2.18}, "its_most_stretched_bond": "Ru–C, by 113%", "bader_charge_of_the_bound_molecule_e": -0.78, "binding_energy_eV": {"r²SCAN+rVV10": -4.02, "rev-vdW-DF2": -3.43, "optB88-vdW": -3.23, "spread": "0.79 eV (20%)"}, "vibrations": "calculated", "desorption": {"log10_prefactor_per_second_at_250_C": 19.8, "log10_rate_constant_per_second": {"r²SCAN+rVV10": [-29.0, -19.7, -13.3], "rev-vdW-DF2": [-21.9, -13.9, -8.5], "optB88-vdW": [-19.6, -12.0, -6.9], "spread": [9.4, 7.7, 6.4]}}}, "fastest_reaction_by_r²SCAN+rVV10_at_250_C": {"equation": "Ru(C₆H₆)(chd) → C₁₂H₁₃Ru* + H*, by C–H scission", "doubts": ["Its top is the highest structure on the lowest way through all that DFT's search calculated, and may be no true saddle.", "Some of these results are doubtful; see the notes after them."], "sort": "scission of one of its C–H bonds", "lengths_at_its_top_Å": {"C–H, parting": 1.62}, "bader_charge_of_the_gas's_atoms_at_its_end_e": -1.18, "reaction_energy_eV": {"r²SCAN+rVV10": -4.11, "rev-vdW-DF2": -3.49, "optB88-vdW": -3.22, "spread": "0.89 eV (22%)"}, "vibrations": "calculated", "log10_prefactor_per_second_at_250_C": 13.5, "notes_on_the_results": {"doubts": ["An approximate top stands in for its transition state, so its rate is rough. By r²SCAN+rVV10 at 250 °C its H could return within a second, so its rate holds only if that H is carried off.", "On its path the molecule comes near its periodic image, so the values include that contact."]}}, "other_reactions": [{"equation": "Ru(C₆H₆)(chd) → Ru(chd)* + C₆H₆*", "doubts": ["Some of these results are doubtful; see the notes after them."], "r²SCAN+rVV10": {"reaction_energy_eV": -4.12}, "notes_on_the_results": {"doubts": ["At 250 °C its product mostly falls back.", "One of its bonds parts where no saddle was located, so its saddle is that of another stage.", "On its path the molecule comes near its periodic image, so the values include that contact."]}}], "notes_on_the_results": {"doubts": ["The bound molecule comes within 2.1 Å of its periodic image, so its energy includes that contact.", "The bound molecule has a bond far longer than in the gas (Ru–C, by 113%), so it's only loosely called whole. Its binding, and the barriers that count from it, are those of a molecule that has already opened or partly come apart."]}}, "SiO₂": {"cell": "1.45 nm², 101 atoms before the gas, 1×1 k-points and 540 eV", "whole_molecule": {"held_by": "no bond or hydrogen bond, going by distances", "shortest_distances_Å": {"its C to the face's H": 2.11}, "bader_charge_of_the_bound_molecule_e": 0.08, "binding_energy_eV": {"r²SCAN+rVV10": -1.08, "rev-vdW-DF2": -0.96, "optB88-vdW": -1.28, "HSE06-D3(BJ)": -1.19, "ωB97M-V": -1.16, "spread": "0.32 eV (30%)"}, "vibrations": "calculated", "desorption": {"log10_prefactor_per_second_at_250_C": 17.9, "log10_rate_constant_per_second": {"r²SCAN+rVV10": [6.6, 8.8, 10.2], "rev-vdW-DF2": [8.0, 9.9, 11.2], "optB88-vdW": [4.2, 6.8, 8.6], "HSE06-D3(BJ)": [5.3, 7.7, 9.3], "ωB97M-V": [5.6, 8.0, 9.6], "spread": [3.8, 3.1, 2.6]}}}, "fastest_reaction_by_r²SCAN+rVV10_at_250_C": {"equation": "O–H* + Ru(C₆H₆)(chd) → O–Ru(C₆H₆)(chd·H)*", "doubts": ["Its top is the highest structure on the lowest way through all that DFT's search calculated, and may be no true saddle.", "Some of these results are doubtful; see the notes after them."], "sort": "addition of the face's O–H to its chd ligand and its Ru", "lengths_at_its_top_Å": {"O–H, parting": 1.34, "H–C, forming": 1.45, "Ru–O, forming": 3.23}, "bader_charge_of_the_gas's_atoms_at_its_end_e": 0.79, "reaction_energy_eV": {"r²SCAN+rVV10": -1.37, "rev-vdW-DF2": -1.22, "optB88-vdW": -1.64, "HSE06-D3(BJ)": -1.33, "ωB97M-V": -1.46, "spread": "0.42 eV (31%)"}, "vibrations": "calculated", "log10_prefactor_per_second_at_250_C": 12.4, "notes_on_the_results": {"doubts": ["An approximate top stands in for its transition state, so its rate is rough. By r²SCAN+rVV10 at 250 °C its product mostly falls back, so its rate rests on the assumed further step, and would be higher if that is quicker."]}}, "other_reactions": [{"equation": "O–H* + Ru(C₆H₆)(chd) → O–Ru(chd)(C₆H₆·H)*", "doubts": ["Some of these results are doubtful; see the notes after them."], "r²SCAN+rVV10": {"reaction_energy_eV": -0.51}, "notes_on_the_results": {"doubts": ["At 250 °C its product mostly falls back.", "Another proposed path, which might be lower, came to nothing in DFT.", "A path with a saddle 0.33 eV lower was passed over, for its poorer product or its other stages.", "Its reaction energy is that of a lower form of the product, to which no way was calculated."]}}, {"equation": "Ru(C₆H₆)(chd) → Ru(C₆H₆)* + chd, with further changes of bonds", "doubts": ["Its rate, and any one energy for its whole equation, let the by-product leave as the product takes its settled form, which has more bonds to the face. No barrier to that was searched for, so the rate is an upper limit."], "r²SCAN+rVV10": {"reaction_energy_with_the_by_product_in_the_gas_eV": 1.05}, "notes_on_the_results": {"doubts": ["Bonds other than its own changed too, and the energies include that."]}}]}}, "inhibitor_on_the_clean_surfaces": {"Ru(0001)": {"cell": "1.01 nm², 64 atoms before the gas, 3×3 k-points and 510 eV", "whole_molecule": {"held_by": "2 bonds between its N and the face's Ru", "shortest_distances_Å": {"its N to the face's Ru": 2.3}, "its_most_stretched_bond": "Si–N, by 4%", "bader_charge_of_the_bound_molecule_e": 0.05, "binding_energy_eV": {"r²SCAN+rVV10": -2.08, "rev-vdW-DF2": -1.63, "optB88-vdW": -1.66, "spread": "0.45 eV (22%)"}, "vibrations": "calculated", "desorption": {"log10_prefactor_per_second_at_250_C": 20.5, "log10_rate_constant_per_second": {"r²SCAN+rVV10": [-3.6, 1.0, 4.1], "rev-vdW-DF2": [1.7, 5.3, 7.8], "optB88-vdW": [1.4, 5.0, 7.5], "spread": [5.3, 4.3, 3.7]}}}, "fastest_reaction_by_r²SCAN+rVV10_at_250_C": {"equation": "SiMe₂(NMe₂)₂ → C₆H₁₇N₂Si* + H*, by C–H scission", "doubts": ["Some of these results are doubtful; see the notes after them."], "sort": "scission of one of its C–H bonds", "lengths_at_its_top_Å": {"C–H, parting": 1.42}, "bader_charge_of_the_gas's_atoms_at_its_end_e": -0.55, "reaction_energy_eV": {"r²SCAN+rVV10": -2.75, "rev-vdW-DF2": -2.23, "optB88-vdW": -2.15, "spread": "0.60 eV (22%)"}, "vibrations": "calculated", "log10_prefactor_per_second_at_250_C": 12.3, "notes_on_the_results": {"doubts": ["Its reaction energy is that of a lower form of the product, to which no way was calculated."]}}, "other_reactions": [{"equation": "SiMe₂(NMe₂)₂ → SiMe₂(NMe₂)* + NMe₂*", "r²SCAN+rVV10": {"reaction_energy_eV": -2.41}, "notes_on_the_results": {"doubts": ["At 250 °C its product mostly falls back."]}}]}, "SiO₂": {"cell": "1.45 nm², 101 atoms before the gas, 1×1 k-points and 540 eV", "whole_molecule": {"held_by": "2 hydrogen bonds between its N and the face's H", "shortest_distances_Å": {"its N to the face's H": 1.6}, "bader_charge_of_the_bound_molecule_e": 0.17, "binding_energy_eV": {"r²SCAN+rVV10": -1.3, "rev-vdW-DF2": -1.23, "optB88-vdW": -1.45, "HSE06-D3(BJ)": -1.28, "ωB97M-V": -1.21, "spread": "0.24 eV (18%)"}, "vibrations": "calculated", "desorption": {"log10_prefactor_per_second_at_250_C": 20.2, "log10_rate_constant_per_second": {"r²SCAN+rVV10": [5.7, 8.5, 10.3], "rev-vdW-DF2": [6.5, 9.1, 10.9], "optB88-vdW": [3.9, 7.0, 9.1], "HSE06-D3(BJ)": [5.9, 8.6, 10.4], "ωB97M-V": [6.7, 9.3, 11.0], "spread": [2.8, 2.3, 1.9]}}}, "fastest_reaction_by_r²SCAN+rVV10_at_250_C": {"equation": "O–H* + SiMe₂(NMe₂)₂ → O–SiMe₂(NMe₂)* + HNMe₂", "sort": "exchange of its NMe₂ with the face's O–H", "lengths_at_its_top_Å": {"O–H, parting": 1.95, "H–N, forming": 1.02, "Si–O, forming": 2.2}, "desorption_barrier_of_the_by_product_eV": {"r²SCAN+rVV10": 0.41, "rev-vdW-DF2": 0.37, "optB88-vdW": 0.54, "HSE06-D3(BJ)": 0.41, "ωB97M-V": 0.45, "spread": "0.17 eV (41%)"}, "vibrations": "calculated", "log10_prefactor_per_second_at_250_C": 11.3}}}, "inhibitor_layers": {"Ru(0001)": {"form": "a layer of SiC₆H₁₇N₂ from SiMe₂(NMe₂)₂, held by C–Ru and N–Ru bonds (SiMe₂(NMe₂)₂ → SiC₆H₁₇N₂* + ½ H₂)", "molecules_in_the_cell": 3, "molecules_per_nm2": 1.9, "height_Å": 5.5, "bonds_to_the_face": {"C–Ru": {"for_each_molecule": 1.7, "mean_Å": 2.22}, "N–Ru": {"for_each_molecule": 1.3, "mean_Å": 2.29}}, "share_of_the_face_hidden_from_above": 0.93, "widest_opening_from_above_Å": 1.3, "widest_opening_with_one_missing_Å": 5.4, "energy_of_adding_the_first_eV": {"r²SCAN+rVV10": -2.2, "rev-vdW-DF2": -1.79, "optB88-vdW": -1.77, "spread": "0.43 eV (20%)"}, "loss_by_heat": {"equation": "C₆H₁₇N₂Si* → CH₂* + C₅H₁₅N₂Si*", "doubts": ["Only the scission of one of each molecule's Si–C bonds was searched. Its other bonds may part far sooner.", "Some of these results are doubtful; see the notes after them."], "reaction_energy_eV": {"r²SCAN+rVV10": -0.59, "rev-vdW-DF2": -0.53, "optB88-vdW": -0.32, "spread": "0.27 eV (46%)"}, "vibrations": "calculated and estimated", "log10_rate_of_crossing_its_top_per_molecule_per_second": {"r²SCAN+rVV10": [10.8, 11.1, 11.4], "rev-vdW-DF2": [10.8, 11.2, 11.4], "optB88-vdW": [8.9, 9.6, 10.1], "spread": [1.9, 1.6, 1.3]}, "notes_on_the_results": {"doubts": ["By r²SCAN+rVV10 at 250 °C its product mostly falls back, so its rate of crossing is an upper limit on its decomposing by this path.", "In C₆H₁₇N₂Si* → CH₂* + C₅H₁₅N₂Si* nothing was followed to the gas. Its products were reached by no joined path, and may still lie far above their lowest places. So the molecule may decompose nearly as fast as it crosses that top.", "Its reaction energy is that of a lower form of the product, to which no way was calculated."]}}, "loss_by_H₂": {"equation": "C₆H₁₇N₂Si* + H₂ → SiMe₂(NMe₂)₂ + H*", "doubts": ["Some of these results are doubtful; see the notes after them."], "reaction_energy_with_the_by_product_in_the_gas_eV": {"r²SCAN+rVV10": 0.63, "rev-vdW-DF2": 0.38, "optB88-vdW": 0.56, "spread": "0.25 eV (40%)"}, "vibrations": "calculated", "log10_rate_per_molecule_per_second": {"r²SCAN+rVV10": [0.7, 1.6, 2.1], "rev-vdW-DF2": [0.1, 0.9, 1.4], "optB88-vdW": [-0.5, 0.5, 1.1], "spread": [1.2, 1.1, 1.0]}, "notes_on_the_results": {"doubts": ["The layer is crowded, in that its weakest molecule gains 1.4 eV less than a lone one in r²SCAN+rVV10. Any one molecule's loss can relieve that, so a fast loss may only thin the layer."]}}}, "SiO₂": {"form": "a layer of SiC₄H₁₂N from SiMe₂(NMe₂)₂, held by Si–O bonds, in place of some of the face's H (SiMe₂(NMe₂)₂ + H* → SiC₄H₁₂N* + C₂H₇N)", "molecules_in_the_cell": 3, "molecules_per_nm2": 2.1, "height_Å": 3.8, "bonds_to_the_face": {"Si–O": {"for_each_molecule": 1.0, "mean_Å": 1.68}}, "share_of_the_face_hidden_from_above": 0.74, "widest_opening_from_above_Å": 4.0, "widest_opening_with_one_missing_Å": 6.1, "face's_protons_left_in_the_cell": {"O–H": 3}, "energy_of_adding_the_first_eV": {"r²SCAN+rVV10": -1.47, "rev-vdW-DF2": -1.4, "optB88-vdW": -1.56, "HSE06-D3(BJ)": -1.49, "ωB97M-V": -1.41, "spread": "0.16 eV (11%)"}, "loss_by_heat": {"equation": "C₄H₁₂NOSi* + H* → C₄H₁₃NOSi", "doubts": ["Some of these results are doubtful; see the notes after them."], "reaction_energy_with_the_by_product_in_the_gas_eV": {"r²SCAN+rVV10": 2.52, "rev-vdW-DF2": 2.26, "optB88-vdW": 2.59, "HSE06-D3(BJ)": 2.54, "ωB97M-V": 2.56, "spread": "0.33 eV (13%)"}, "vibrations": "calculated", "log10_rate_per_molecule_per_second": {"r²SCAN+rVV10": [-11.2, -6.6, -3.4], "rev-vdW-DF2": [-9.2, -4.9, -2.0], "optB88-vdW": [-10.5, -5.7, -2.6], "HSE06-D3(BJ)": [-10.9, -6.3, -3.2], "ωB97M-V": [-10.9, -6.3, -3.2], "spread": [2.0, 1.7, 1.4]}, "notes_on_the_results": {"doubts": ["Another proposed path, which might be lower, came to nothing in DFT.", "A path with a saddle 0.22 eV lower was passed over, for its poorer product or its other stages.", "The layer is crowded, in that its weakest molecule gains 0.5 eV less than a lone one in r²SCAN+rVV10. Any one molecule's loss can relieve that, so a fast loss may only thin the layer."]}}, "loss_by_H₂": {"equation": "C₄H₁₂NSi* + H₂ → C₄H₁₃NSi + H*", "doubts": ["Some of these results are doubtful; see the notes after them."], "reaction_energy_with_the_by_product_in_the_gas_eV": {"r²SCAN+rVV10": 1.38, "rev-vdW-DF2": 1.21, "optB88-vdW": 1.52, "HSE06-D3(BJ)": 1.34, "ωB97M-V": 1.49, "spread": "0.31 eV (22%)"}, "vibrations": "calculated", "log10_rate_per_molecule_per_second": {"r²SCAN+rVV10": [-27.7, -21.8, -17.7], "rev-vdW-DF2": [-26.4, -20.7, -16.8], "optB88-vdW": [-27.9, -21.9, -17.8], "HSE06-D3(BJ)": [-27.3, -21.4, -17.4], "ωB97M-V": [-30.0, -23.6, -19.2], "spread": [3.6, 2.9, 2.4]}, "notes_on_the_results": {"doubts": ["The layer is crowded, in that its weakest molecule gains 0.5 eV less than a lone one in r²SCAN+rVV10. Any one molecule's loss can relieve that, so a fast loss may only thin the layer."]}}}}, "precursor_on_a_full_layer": {"Ru(0001)": {"note": "These take the layer as given, though r²SCAN+rVV10 doesn't show it to stay at 150 or 250 or 350 °C.", "cell": "1.57 nm², with 178 atoms in the slab and its layer, 2×2 k-points and a cutoff of 510 eV", "whole_molecule": {"held_by": "no bond or hydrogen bond, going by distances", "shortest_distances_Å": {"its C to an inhibitor's H": 2.51}, "height_of_its_Ru_above_the_undisturbed_layer's_highest_heavy_atom_Å": 1.6, "bader_charge_of_the_bound_molecule_e": -0.01, "binding_energy_eV": {"r²SCAN+rVV10": -0.78, "rev-vdW-DF2": -0.65, "optB88-vdW": -0.9, "spread": "0.25 eV (32%)"}, "vibrations": "estimated", "desorption": {"log10_prefactor_per_second_at_250_C": 17.9, "log10_rate_constant_per_second": {"r²SCAN+rVV10": [9.9, 11.5, 12.5], "rev-vdW-DF2": [11.5, 12.8, "at once"], "optB88-vdW": [8.5, 10.3, 11.5], "spread": [3.0, 2.5, null]}}}, "fastest_reaction_by_r²SCAN+rVV10_at_250_C": {"equation": "Ru(C₆H₆)(chd) → C₁₂H₁₃Ru* + H*, by C–H scission", "doubts": ["Some of these results are doubtful; see the notes after them."], "sort": "scission of one of its C–H bonds", "lengths_at_its_top_Å": {"C–H, parting": 1.54}, "reaction_energy_eV": {"r²SCAN+rVV10": -0.66, "rev-vdW-DF2": -0.35, "optB88-vdW": -0.37, "spread": "0.31 eV (47%)"}, "vibrations": "estimated", "log10_prefactor_per_second_at_250_C": 11.3, "notes_on_the_results": {"doubts": ["By r²SCAN+rVV10 at 250 °C its H could return within a second, so its rate holds only if that H is carried off.", "Its saddle wasn't followed down to the reactants and the products.", "The search moved inhibitors by up to 2.6 Å across the face, and the energies include that. No barrier to those moves was calculated, so the layer may block more than this shows."]}}}, "SiO₂": {"cell": "1.45 nm², with 152 atoms in the slab and its layer, 1×1 k-points and a cutoff of 540 eV", "not_searched": ["The clean face's reaction O–H* + Ru(C₆H₆)(chd) → O–Ru(chd)(C₆H₆·H)* wasn't searched here."], "whole_molecule": {"held_by": "no bond or hydrogen bond, going by distances", "shortest_distances_Å": {"its H to the face's Si": 2.93}, "height_of_its_Ru_above_the_undisturbed_layer's_highest_heavy_atom_Å": 1.2, "bader_charge_of_the_bound_molecule_e": 0.0, "binding_energy_eV": {"r²SCAN+rVV10": -0.77, "rev-vdW-DF2": -0.69, "optB88-vdW": -1.03, "HSE06-D3(BJ)": -0.79, "ωB97M-V": -0.94, "spread": "0.34 eV (44%)"}, "vibrations": "estimated", "desorption": {"log10_prefactor_per_second_at_250_C": 17.9, "log10_rate_constant_per_second": {"r²SCAN+rVV10": [10.1, 11.6, 12.6], "rev-vdW-DF2": [11.0, 12.3, "at once"], "optB88-vdW": [7.0, 9.1, 10.5], "HSE06-D3(BJ)": [9.8, 11.4, 12.4], "ωB97M-V": [8.0, 10.0, 11.2], "spread": [4.0, 3.2, null]}}}, "fastest_reaction_by_r²SCAN+rVV10_at_250_C": {"equation": "O–H* + Ru(C₆H₆)(chd) → O–Ru(C₆H₆)(chd·H)*", "doubts": ["Some of these results are doubtful; see the notes after them."], "sort": "addition of the face's O–H to its chd ligand and its Ru", "lengths_at_its_top_Å": {"O–H, parting": 1.71, "H–C, forming": 1.15, "Ru–O, forming": 3.07}, "reaction_energy_eV": {"r²SCAN+rVV10": 0.64, "rev-vdW-DF2": 0.83, "optB88-vdW": 0.3, "HSE06-D3(BJ)": 0.81, "ωB97M-V": 0.4, "spread": "0.53 eV (83%)"}, "vibrations": "estimated", "log10_prefactor_per_second_at_250_C": 11.5, "notes_on_the_results": {"doubts": ["By r²SCAN+rVV10 at 250 °C its product mostly falls back, so its rate rests on the assumed further step, and would be higher if that is quicker."]}}}}, "precursor_on_a_layer_with_one_molecule_missing": {"Ru(0001)": {"note": "These take the layer as given, though r²SCAN+rVV10 doesn't show it to stay at 150 or 250 or 350 °C.", "cell": "1.57 nm², with 152 atoms in the slab and its layer, 2×2 k-points and a cutoff of 510 eV", "not_searched": ["No further reaction was searched, since in the learned potential the precursor reacts freely with the face itself."], "whole_molecule": {"held_by": "bonding of its Ru to the face's Ru and bonding of its C to the face's Ru", "shortest_distances_Å": {"its C to the face's Ru": 2.14, "its Ru to the face's Ru": 2.39}, "height_of_its_Ru_above_the_undisturbed_layer's_highest_heavy_atom_Å": -2.7, "bader_charge_of_the_bound_molecule_e": -0.71, "binding_energy_eV": {"r²SCAN+rVV10": -2.06, "rev-vdW-DF2": -1.63, "optB88-vdW": -1.68, "spread": "0.43 eV (21%)"}, "vibrations": "estimated", "desorption": {"log10_prefactor_per_second_at_250_C": 19.2, "log10_rate_constant_per_second": {"r²SCAN+rVV10": [-5.1, -0.5, 2.7], "rev-vdW-DF2": [0.0, 3.7, 6.2], "optB88-vdW": [-0.7, 3.1, 5.7], "spread": [5.1, 4.2, 3.5]}}}, "fastest_reaction_by_r²SCAN+rVV10_at_250_C": {"equation": "Ru(C₆H₆)(chd) → C₁₂H₁₃Ru* + H*, by C–H scission", "sort": "scission of one of its C–H bonds", "lengths_at_its_top_Å": {"C–H, parting": 1.49}, "reaction_energy_eV": {"r²SCAN+rVV10": -2.52, "rev-vdW-DF2": -2.04, "optB88-vdW": -2.01, "spread": "0.51 eV (20%)"}, "vibrations": "estimated", "log10_prefactor_per_second_at_250_C": 12.8, "notes_on_the_results": {"doubts": ["Its own way in had a hump, which isn't counted, since in the learned potential another pose gets to the face more easily. No path between the two was searched."]}}}, "SiO₂": {"cell": "1.45 nm², with 135 atoms in the slab and its layer, 1×1 k-points and a cutoff of 540 eV", "not_searched": ["The clean face's reaction O–H* + Ru(C₆H₆)(chd) → O–Ru(chd)(C₆H₆·H)* wasn't searched here."], "whole_molecule": {"held_by": "no bond or hydrogen bond, going by distances", "shortest_distances_Å": {"its H to the face's O": 2.38}, "height_of_its_Ru_above_the_undisturbed_layer's_highest_heavy_atom_Å": 0.0, "bader_charge_of_the_bound_molecule_e": 0.01, "binding_energy_eV": {"r²SCAN+rVV10": -0.79, "rev-vdW-DF2": -0.72, "optB88-vdW": -1.09, "HSE06-D3(BJ)": -0.9, "ωB97M-V": -0.94, "spread": "0.37 eV (47%)"}, "vibrations": "estimated", "desorption": {"log10_prefactor_per_second_at_250_C": 17.9, "log10_rate_constant_per_second": {"r²SCAN+rVV10": [9.8, 11.4, 12.4], "rev-vdW-DF2": [10.7, 12.1, 13.0], "optB88-vdW": [6.2, 8.5, 10.0], "HSE06-D3(BJ)": [8.5, 10.3, 11.5], "ωB97M-V": [8.1, 10.0, 11.2], "spread": [4.5, 3.6, 3.0]}}}, "other_reactions": [{"equation": "[C₄H₁₂NSi]* + Ru(C₆H₆)(chd) → [C₄H₁₂NSi]Ru(C₆H₆)* + chd, where the inhibitor's group is in square brackets", "doubts": ["Some of these results are doubtful; see the notes after them."], "r²SCAN+rVV10": {"reaction_energy_with_the_by_product_in_the_gas_eV": 2.27}, "notes_on_the_results": {"doubts": ["Its saddle wasn't followed down to the reactants and the products.", "In the learned potential its products didn't keep the equation's bonds while they lay together on the surface, so only their energy apart is given.", "The search met a form of the layer that lies 0.30 eV below the one that it was given, and its energies count from that."]}}], "notes_on_the_results": {"doubts": ["The search met a form of the layer that lies 0.30 eV below the one that it was given, and its energies count from that."]}}}, "comparison": {"about": "These are calculated steps on ideal slabs, and no forecast of whether or where a film grows, even where the methods agree. A rule that we built on such steps called 22 of 50 published cases of selective deposition rightly (44%), where always saying “no selectivity” gets 25. What follows comes from the same states as the rates above. The precursor's uptake is how often an empty site gains it for at least a second. Where the bound molecule stays that long, every collision is assumed to count, less any that a calculated saddle before that state turns back. Otherwise it's the collisions times the chance of its likeliest reaction that leaves its central atom there. It has a range where a product can fall back or carry that atom off, or where the whole molecule, if it ignored its neighbours, would fill most sites but leaves within a second, as the further step that uses that state up takes a second or no time. Where r²SCAN+rVV10 has a by-product leave within that second, its calculated exit is the further step, and gives no range. By our own criterion the inhibitor stays where a lone molecule takes the layer's form within 100 s at 100 Pa, and then can't return to the gas within a second. A form that loses an H to a metal, or an acidic one to a bare metallic nitride's N or a metal's adsorbed O (whose hop to the metal is assumed), stays instead unless it's over 0.2 eV uphill in free energy, with that H adsorbed or gone as H₂ at 0.1 Pa, and always where we lack the H's energy. The layer is then taken to be complete, unless heat removes one of its molecules, or takes one over the top of a scission on a metal (other than a β hydrogen's), within a second, which may only thin it, and the precursor then has no rate. Nor has it where a form that wouldn't last crosses such a top, or loses one of two fragments other than H, sooner than it returns to the gas. Otherwise, where no form stays the surface is taken to be clean, though a few molecules may still break there, and where only another form does, whose layer wasn't calculated, the precursor has no rate. A layer is full by our own cut-off on what a further molecule gains, and a missing molecule's site is as it was before the inhibitor came. Further bonds, cross-links and reactions of a molecule's leftover ligands are left out, and only a few sorts of loss were searched. A form that has given off a by-product is assumed not to return, though on a hydroxylated oxide it might, by taking a neighbouring OH's proton.", "the_inhibitor's_fate": {"Ru(0001)": {"note": "These leave out a possible way of decomposing, which wasn't searched.", "r²SCAN+rVV10": ["thins or decomposes", "thins or decomposes", "thins or decomposes"], "rev-vdW-DF2": ["thins or decomposes", "thins or decomposes", "thins or decomposes"], "optB88-vdW": ["thins or decomposes", "thins or decomposes", "thins or decomposes"]}, "SiO₂": {"r²SCAN+rVV10": ["stays", "stays", "stays"], "rev-vdW-DF2": ["stays", "stays", "stays"], "optB88-vdW": ["stays", "stays", "stays"], "HSE06-D3(BJ)": ["stays", "stays", "stays"], "ωB97M-V": ["stays", "stays", "stays"]}}, "log10_of_the_precursor's_uptake_on_Ru(0001)_over_that_on_SiO₂": {"without the inhibitor": {"r²SCAN+rVV10": ["0.0 to 4.2", "0.0 to 7.1", "0.1 to 9.0"], "rev-vdW-DF2": ["0.0 to 6.0", "0.0 to 8.6", "0.3 to 10.3"], "optB88-vdW": ["0.0 to 1.1", "0.0 to 4.5", "0.0 to 6.9"], "spread": [4.9, 4.1, 3.4]}}, "at_250_C": {"the inhibitor": "By r²SCAN+rVV10, on Ru(0001) the inhibitor thins or decomposes, and on SiO₂ it stays. On Ru(0001) heat breaks up a better-held molecule of the layer in very roughly 10^-11 s (C₆H₁₇N₂Si* → CH₂* + C₅H₁₅N₂Si*, -0.6 eV), though its fragments may rejoin. What that leaves can differ from the calculated gap. On Ru(0001) H₂ removes a better-held molecule of the layer in about 10^-2 s (C₆H₁₇N₂Si* + H₂ → SiMe₂(NMe₂)₂ + H*, +0.6 eV), which may only thin it, as it's crowded. What that leaves can differ from the calculated gap. On SiO₂ one more molecule would still lower the free energy, by up to 0.5 eV, so a real layer may be denser, and may block better. On SiO₂ each of its molecules keeps a reactive group on its Si, whose further reactions are left out.", "without the inhibitor": "By r²SCAN+rVV10, on Ru(0001) the precursor binds by 4.0 eV and stays, and is assumed to be taken up at every collision, which is an upper limit, as any barrier on its way in is left out. On Ru(0001) its bound state already has a bond far longer than in the gas, and so is partly reacted. On SiO₂ the precursor is taken up by reacting (O–H* + Ru(C₆H₆)(chd) → O–Ru(C₆H₆)(chd·H)*), at very roughly 10^-3 s⁻¹, or at very roughly 10^4 s⁻¹ if that product, which can fall back, is used up at once. On SiO₂ the top is approximate, so the rate is rough. On SiO₂ that reaction may have an easier way than the one that is given, so the rate may be too low. Its calculated uptake is left undecided between the two by all 3 methods."}}, "run_times": {"about": "Measured hours of all the calculations that this pair draws on, most of which other records share. A card is a GPU.", "programs": ["dft", "dft", "PET-MAD-S 1.6.0", "dft-python", "simple-dftd3 1.7"], "r²SCAN+rVV10": {"core_hours": 2240.39, "card_hours": 0.62}, "rev-vdW-DF2": {"core_hours": 205.3}, "optB88-vdW": {"core_hours": 223.04}, "HSE06-D3(BJ)": {"core_hours": 31.86, "card_hours": 0.16}, "ωB97M-V": {"core_hours": 140.4, "card_hours": 0.34}, "searches, and other runs": {"core_hours": 972.33, "card_hours": 0.37}}}